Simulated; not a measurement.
{"formula": "Fe(NH3)2C2O4", "space_group": "C2/c", "property": "effective masses", "method": {"name": "r²SCAN+U+rVV10 without spin–orbit coupling or phonons, as the bare bands' conductivity masses, averaged over each edge's carriers at 300 K", "program": "The DFT code and BoltzTraP2 26.3.1"}, "notes": ["A carrier's mass is the harmonic mean over directions.", "The distance to the next band is the least at one k-point, among the states within 0.1 eV of the edge.", "The moments are held in their order, which a real crystal may have lost at 300 K. Another order, even of nearly the same energy, can halve or double a heavy mass.", "Values are capped at 50 mₑ. A heavier mass is only rough, and the interpolation's noise can make it far too light.", "These masses can depend strongly on the U, and with the same U two codes differed by a quarter in one of our tests. Real carriers in such a crystal may hop as small polarons, which are left out.", "Coordinates of k are in the reciprocal axes of the conventional cell.", "The remaining notes are on the crystal's structure and ground state.", "In our tests on oxides, the gap in r²SCAN with a U missed measured ones by 0.5 eV on average, and was about as often too wide as too narrow.", "r²SCAN+U+rVV10 can choose the wrong magnetic order, or give one to a crystal that really has none."], "caution": "Some of these results are doubtful; see the notes after them.", "values": {"electron_mass_mₑ": 5.2, "electron_masses_by_direction_mₑ": {"along c": 2.4, "along b": 7.1, "normal to the bc plane": "over 50"}, "electron_density_of_states_mass_mₑ": 8.5, "effective_density_of_conduction_states_at_300_K_per_cm3": 6.2e+20, "conduction_bottom_at": "zone-boundary point k = (0.5, 0.5, 0)", "distance_to_the_next_conduction_band_of_its_spin_eV": 0.2, "hole_mass_mₑ": "over 50", "hole_masses_by_direction_mₑ": {"along b": "over 50", "at 10° from c": "over 50", "at 10° from the normal to the bc plane": "over 50"}, "hole_density_of_states_mass_mₑ": 35, "effective_density_of_valence_states_at_300_K_per_cm3": 5.3e+21, "valence_top_at": "zone-boundary point k = (0, 0, 0.5)", "distance_to_the_next_valence_band_of_its_spin_eV": 1.0}, "structure": {"cell": {"a": 13.175, "b": 6.731, "c": 8.809, "beta": 128.27}, "sites": [["Fe", "4e", 0, 0.2615, 0.25], ["C", "8f", 0.0587, 0.056, 0.5881], ["O", "8f", 0.095, 0.2095, 0.5518], ["O", "8f", 0.1094, -0.0134, 0.7527], ["N", "8f", 0.1504, 0.4624, 0.3243], ["H", "8f", 0.129, 0.4208, 0.7349], ["H", "8f", 0.2021, 0.4828, 0.9614], ["H", "8f", 0.2157, 0.3776, 0.327]], "relaxed_in": "r²SCAN+U+rVV10 (U = 2.5 eV on Fe)", "starting_structure": "a measured one from the Crystallography Open Database"}, "ground_state": {"method": "r²SCAN+U+rVV10", "program": "dft", "energy_above_hull_meV_per_atom": 54, "magnetic_order": "antiferromagnetic"}, "notes_on_the_results": {"notes": ["Electrons, whose edge lies at the zone-boundary point k = (0.5, 0.5, 0): 2.35 mₑ along c, 7.11 along b and 160 normal to the bc plane, with a harmonic mean of 5.24. Their density-of-states mass, with all bands and valleys, is 8.49 mₑ. At the edge's own wavevector, the next band of its spin lies 0.41 eV higher. Among the states within 0.1 eV of the edge, that vertical distance falls to about 0.20 eV.", "The valence band comes within 0.02 eV of its top at the zone-boundary point k = (0.5, 0.5, 0) too.", "Holes, whose edge lies at the zone-boundary point k = (0, 0, 0.5): 1500 mₑ along b, 3100 at 10° from c and 3400 at 10° from the normal to the bc plane, with a harmonic mean of 2400. Their band comes within 0.02 eV of that edge at the zone-boundary point k = (0.5, 0.5, 0), where the gap counts as direct. Their density-of-states mass, with all bands and valleys, is 35.3 mₑ. At the edge's own wavevector, the next band of its spin lies 1.17 eV lower. Among the states within 0.1 eV of the edge, that vertical distance falls to about 1.00 eV."], "on_the_method": {"known_error": "We have no test on magnets or on bands as narrow as its electrons' and holes', whose masses depend strongly on the functional and the U, and whose real carriers often hop as small polarons."}}, "run_times": {"this_property": ["r²SCAN+U+rVV10 single point with band energies, 5 runs (30 atoms, 135 k-points, spin-polarised): from 41 s (bands at 55 k-points) to 2.0 min (bands at 320 k-points) on 16 vCPUs (AMD EPYC), summing to 6.9 min.", "BoltzTraP2, band interpolation and Boltzmann transport (30 atoms, 6 bands, 497 irreducible k-points): 5 s on 4 vCPUs (Intel Xeon).", "Together these used 1.9 vCPU-hours."]}}